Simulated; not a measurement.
{"formula": "PbCuNiF6", "space_group": "P-31c", "property": "refractive index and optical absorption", "method": {"name": "r²SCAN+U by independent particles, moved to HSE06's gap, without excitons, local fields, phonons or spin–orbit coupling", "program": "dft", "known_error": "We have no test on magnets, and in our tests on 54 other crystals with direct gaps over 1.2 eV, it missed the refractive index measured below the gap by 3% on average."}, "notes": ["The onsets share the error of HSE06's gap. In our tests on 44 magnetic insulators of 3d metals, HSE06 missed the measured gap, mostly an edge of absorption, by 0.7 eV on average, and was usually too wide.", "The remaining notes are on the crystal's structure and ground state.", "r²SCAN+U can choose the wrong magnetic order, or give one to a crystal that really has none."], "caution": "Some of these results are doubtful; see the notes after them.", "values": {"refractive_index_at_long_wavelengths": 1.58, "electronic_permittivity": 2.51, "refractive_index_at_589_nm": 1.6, "birefringence_at_long_wavelengths": 0.02, "birefringence_at_589_nm": 0.021, "abbe_number": 53, "onset_of_direct_absorption_at_1_per_μm_eV": 4.03, "onset_above_band_gap_eV": 0.01, "onset_of_direct_absorption_at_10_per_μm_eV": 5.73, "direct_absorption_at_589_nm_per_μm": 0, "efficiency_of_an_ideal_solar_cell_0.5_μm_thick_by_direct_absorption_percent": 0.0}, "structure": {"cell": {"a": 5.301, "c": 10.532}, "sites": [["Pb", "2b", 0, 0, 0], ["Cu", "2c", "1/3", "2/3", 0.25], ["Ni", "2d", "2/3", "1/3", 0.25], ["F", "12i", 0.0021, 0.3678, 0.6449]], "relaxed_in": "r²SCAN+U (U = 2.4 eV on Ni)", "starting_structure": "a calculated one from the Alexandria database"}, "ground_state": {"method": "r²SCAN+U", "program": "dft", "energy_above_hull_meV_per_atom": 36, "magnetic_order": "antiferromagnetic"}, "notes_on_the_results": {"notes": ["Every transition is moved up by 2.88 eV, which makes the least direct gap 4.03 eV, as in HSE06. That is also its band gap.", "The transition across r²SCAN+U's least direct gap is forbidden or nearly so: its Kane energy 2|p|²/m is under 0.01 eV. No transition at that point up to 3.0 eV higher has a mean Kane energy of 1 eV.", "Some polarisation reaches 1 per μm at 4.03 eV, but from 4.15 to 4.64 eV none does, and only at 4.68 eV do they all. By axis, it is first reached at 4.03 eV across c and 4.68 eV along c. In between, the strongest absorption falls back to 0.00 per μm, at 4.30 eV.", "Up to 11 eV, the mean ε₂, smoothed by 0.1 eV, has 5 peaks, of which the lowest in energy and the most prominent are 0.23 at 4.7 eV, 0.37 at 5.7 eV, 2.4 at 9.3 eV and 2.9 at 10.4 eV.", "The shift exceeds the gap that it corrects, so the strength of the absorption near the edge is uncertain. Where that absorption is strong, the index is uncertain too, even at long wavelengths. In a magnet one shift for all transitions is crude, and those within an ion's own shell, which colour many such crystals, are missing. Its magnetic order, with its orbitals, has less symmetry than the given structure, and so adds to any difference between polarisations. Domains, or warmth, would average that part out. If p, d or f levels of Pb form a band edge, spin–orbit coupling mixes them, which can brighten a weak or forbidden transition, though not one that parity forbids, and can shrink the spread between polarisations.", "The order of its spins splits polarisations that the given structure makes alike, so the spread of the onsets is unsure, and the birefringence may owe something to that order.", "A weaker band lies below the main absorption, and the onset at 1 per μm may be either's.", "The remaining notes are on the crystal's structure and ground state.", "In its magnetic order, a distortion strains the crystal by up to 2.2% and shifts atoms by up to 0.09 Å, which is averaged out in the structure that is given.", "The crystal has moments on Cu, which has no U, and in our tests on such compounds the gap in r²SCAN+U was typically a third of HSE06's."]}, "run_times": {"this_property": ["HSE06 single point with band energies (36 atoms, 16 k-points, bands at 6 k-points, spin-polarised): 1.8 min on 32 vCPUs (Intel Xeon).", "r²SCAN+U single point with independent-particle optics (36 atoms, 72 k-points, 315 bands, k·p interpolation between the k-points, spin-polarised): 5.9 min on 16 vCPUs (Intel Xeon).", "r²SCAN+U single point with independent-particle optics (36 atoms, 72 k-points, 1 k-point for the optics, 67 empty bands, spin-polarised): 1.9 min on 16 vCPUs (Intel Xeon).", "Together these used 3.0 vCPU-hours."]}}